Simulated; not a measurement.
{"formula": "K2ZrGe2O7", "space_group": "C2/c", "property": "point defect", "of": {"defect": "Ge on Zr's site"}, "method": {"name": "r²SCAN supercell at one k-point, searched from several starting structures in PBEsol, corrected for its size, and set against HSE06's band edges", "program": "VASP 6.6.1, with our DFT code for the band edges and the permittivity, and pydefect 0.10.1 for the correction", "known_error": "This sort of defect wasn't checked systematically, but donors' levels deeper than 0.1 eV were 0.4 eV from measured ones on average, and anion vacancies' 0.6 eV, and localised holes were up to 0.8 eV too deep; formation energies were 0.5 eV off for Schottky and Frenkel pairs, nearly all in halides, and a like calculation of neutral oxygen vacancies was 0.8 eV off."}, "notes": ["Charges from +2 to −2 were calculated, in a supercell of 72 atoms whose images lie 9.7 Å apart. There, at one mean-value k-point, away from Γ, VASP relaxed 18 defect structures with PBEsol, and then, with r²SCAN, the best at each charge that the defect held. A relaxation stops, often at its first step in the second functional, once it is predicted to gain under 4 meV more in the first or 8 meV in the second, and that gain is counted. One that runs out of steps may have up to 50 meV left. The size correction (after Kumagai and Oba) uses a static permittivity of 10.4 to 13.9 by axis.", "An electron that might trap itself beside it wasn't sought. Only the nearest neighbours are listed, so longer bonds may be left out. HSE06 often makes so wide a gap too narrow, by a few tenths of an eV or, in the widest, by over 2 eV, so levels may lie further from one edge or both than is given, and one just inside the true gap may be missed. The edges' error also passes into the formation energies of charged states, and of those with a shallow or localised carrier.", "The remaining notes are on the crystal's structure and ground state.", "The gap in r²SCAN is typically 20 to 30% too narrow, by our tests."], "caution": "Some of these results are doubtful; see the notes after them.", "values": {"host_band_gap_eV": 5.94, "stable_charges": [1, 0], "further_charges_may_be_stable": true, "transition_levels": [{"charges": "+1/0", "above_valence_band_eV": 1.5, "below_conduction_band_eV": 4.44, "kind": "hole localised at the defect"}], "formation_energy_with_fermi_level_at_valence_band_top_eV": {"+2": -0.23, "+1": -0.74, "0": 0.76}, "formation_energy_with_fermi_level_in_mid_gap_eV": 0.76, "growth_for_these_energies": {"favours_the_defect": "most", "chemical_potentials_from_elements_at_0_K_eV": {"Ge": 0.0, "Zr": -5.96}, "in_equilibrium_with": ["solid K₂Ge₄O₉", "solid K₂GeO₃ (structure by analogy)"]}, "opposite_growth": {"chemical_potentials_from_elements_at_0_K_eV": {"Ge": -4.03, "Zr": -9.03}, "in_equilibrium_with": ["solid ZrO₂ from the Materials Project", "solid K₄Zr₅O₁₂ from the Materials Project"], "adds_to_formation_energy_eV": 0.96}, "unpaired_electrons": {"+1": 1, "0": 0}, "capture_of_a_carrier": {"charge_before": 1, "captures": "electron", "zero_phonon_line_eV": 4.44, "relaxation_energy_eV": 1.67, "mean_phonon_energy_meV": 48, "huang_rhys_factor": 34.9, "classical_barrier_to_nonradiative_capture_eV": 1.16, "emission_peak_if_radiative_eV": 2.78, "emission_width_at_300_K_eV": 0.78}}, "structure": {"cell": {"a": 9.992, "b": 5.56, "c": 12.964, "beta": 105.21}, "sites": [["K", "8f", 0.1502, 0.2088, 0.6795], ["Zr", "4c", 0.25, 0.25, 0], ["Ge", "8f", 0.0363, 0.2811, 0.3781], ["O", "4e", 0, 0.1391, 0.25], ["O", "8f", 0.1221, 0.4488, 0.8716], ["O", "8f", 0.1268, 0.3404, 0.1022], ["O", "8f", 0.1319, 0.0599, 0.4587]], "relaxed_in": "r²SCAN", "starting_structure": "a measured one from the Crystallography Open Database"}, "ground_state": {"method": "r²SCAN", "program": "our DFT code", "energy_above_hull_meV_per_atom": 0, "magnetic_order": "none"}, "notes_on_the_results": {"notes": ["Aligned by the mean electrostatic potential, HSE06's valence-band top lies 0.79 eV below r²SCAN's, and its conduction-band bottom 0.32 eV above r²SCAN's, whose gap is 4.83 eV with the supercell's settings. Unless it is said below, a deep level stays put while those edges move, so its depth changes by that edge's shift.", "At the level (+1/0) the hole is localised on a single O (one with 2 Ge and 1 K neighbours). Its energy is taken from the orbital that it empties, in the distorted cell with that orbital filled, since r²SCAN would spread it out, and moves with the valence-band top from r²SCAN to HSE06.", "At a charge of 0, it has 6 O at 1.92 to 1.95 Å, where Zr had 6 O at 2.08 to 2.12 Å. At a charge of −2, it has 6 O at 2.18 to 2.42 Å, where Zr had 6 O at 2.08 to 2.12 Å. At a charge of +1 the defect has the localised hole. 81% of its orbital is on one O. The O's 2 bonds to Ge, of 1.76 to 1.95 Å, lengthen by between 0.05 and 0.65 Å, and its bond to K, of 2.86 Å, shortens by 0.05 Å. The O moves 0.39 Å relative to those neighbours. A bond breaks between one Ge and one O, which part from 1.95 to 2.60 Å.", "At a charge of +2 it or the atoms near it can rearrange, but the best such structure that was found misses being stable by 0.51 eV where it comes nearest: it has 5 O at 1.78 to 2.18 Å, where Zr had 6 O at 2.08 to 2.12 Å (of which 1 O is now 2.89 Å away), and lies 0.4 Å off the site, and one O atom has moved 1.6 Å off its site, and two O have formed a bond of 1.48 Å.", "At a charge of +1 the defect can capture an electron from the conduction-band bottom, which frees 4.44 eV. The atoms then move, by 5.5 amu^½ Å in mass-weighted distance, and give 1.67 eV to phonons, so the emission peaks at 2.78 eV. Of that relaxation, 0.42 eV is the correction for the cell's size, mostly for the ions' polarisation beyond it. The motion and its forces are only those within the cell. By the forces that set off that motion, the phonons' mean energy is 48 meV, and so the Huang–Rhys factor is 35. That makes the band 0.66 eV wide at half its height in the cold, and 0.78 eV at 300 K. The two states' parabolas cross 1.2 eV up, which is the classical barrier to capture without light. Any error in HSE06's gap passes into these energies. Stiff modes rule the phonons' mean energy, so the Huang–Rhys factor is a lower bound. The electron is taken from its band's edge, though by this method it first traps itself in this crystal, by 0.70 eV, which would lower the zero-phonon line by as much. In our tests in GaN, this method's emission peaks were 0.15 to 0.9 eV too low.", "At a charge of −2, but for the move of the conduction-band bottom to HSE06's, electrons are bound hardly more deeply than in the perfect crystal, if at all, and may lie on the host. So that charge isn't counted. By this method a hole also traps itself in the perfect crystal, by 1.11 eV, so no more than the rest of its depth binds it to the defect. Whether a charge more negative than 0 is stable isn't known, since that turns on an energy that this method can't give.", "These numbers aren't settled, and are only for information. With the Fermi level at the valence-band top, the formation energy came out at 6.19 eV at a charge of −1 and 10.97 eV at −2. Counted from the valence-band top, the runs put the level (0/−2) at 5.10 eV.", "O₂ is taken as no richer than at 1000 K and 1 bar, and all else is at 0 K. With the Fermi level less than 0.74 eV above the valence-band top its energy is below zero, so it would form until it had pushed the Fermi level back."]}, "run_times": {"this_property": ["Our DFT code, r²SCAN single point (24 atoms, 32 k-points): 12 s on 4 vCPUs (AMD EPYC).", "Our DFT code, HSE06 single point with band energies (24 atoms, 15 k-points, bands at 2 k-points): 73 s on 16 vCPUs (Intel Xeon).", "Our DFT code, r²SCAN single point with band energies (24 atoms, 54 k-points, bands at 4 k-points): 30 s on 4 vCPUs (Intel Xeon).", "Our DFT code, r²SCAN DFPT Γ-point phonons, permittivity and Born charges with their ground state (24 atoms, 32 k-points, further k-points of its own for the field's response): 41 s on 16 vCPUs (AMD EPYC).", "pydefect, finite-size charge corrections, 23 runs: 2 to 5 s each on 4 vCPUs, summing to 65 s.", "Its runs, timed or not, include those on the perfect crystal, and any on an element, but not those behind its hull of competing phases."]}}